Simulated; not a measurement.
{"title": "First ligand exchange, on α-cristobalite SiO₂(101) with 4.9 single silanols per nm²: AlMe₃ monomer binds at O–H and loses Me as CH₄", "sort": "first ligand exchange", "process": "Steps of this sort occur in a precursor's half-cycle of atomic layer deposition. These molecules and this surface are one of many combinations that were calculated for comparison, and need not be a working process.", "equation": "O–H* + AlMe₃ → O–AlMe₂* + CH₄", "notation": "A star marks what is bound to the surface. Me is methyl. AlMe₃ arrives as a monomer. Such compounds can form dimers or chains, and the energies leave out what it takes to part those.", "surface": "α-cristobalite SiO₂(101) with 4.9 single silanols per nm²", "molecules": ["AlMe₃, trimethylaluminium (TMA)", "CH₄, methane"], "series": [{"series": "on several surfaces: AlMe₃ monomer binds at X–H and loses Me as CH₄", "what_changes": "the surface", "here": "α-cristobalite SiO₂(101) with 4.9 single silanols per nm²"}, {"series": "on α-cristobalite SiO₂(101) with 4.9 single silanols per nm²: MMe₃ binds at O–H and loses Me as CH₄", "what_changes": "the central atom M", "here": "Al (monomer)"}, {"series": "on α-cristobalite SiO₂(101) with 4.9 single silanols per nm²: AlL₃ binds at O–H and loses L as HL", "what_changes": "the ligand L", "here": "Me (monomer)"}, {"series": "on α-cristobalite SiO₂(101) with 4.9 single silanols per nm²: a precursor of Al binds at O–H and loses Me as CH₄", "what_changes": "the rest of the precursor", "here": "AlMe₃ monomer"}, {"series": "on α-cristobalite SiO₂(101) with 4.9 single silanols per nm²: AlMe₃ monomer loses one Me after another, the first as it arrives from the gas", "what_changes": "the number of ligands already lost", "here": 0}], "method": {"slab": "The slab was cut from the bulk crystal, with two sheets of tetrahedra. Its lowest layers are held at the bulk's places, and their cut bonds are capped with H. Its top was annealed with the learned potential PET-MAD-S 1.6, and r²SCAN+rVV10 then chose among several forms. The cell has r²SCAN+rVV10's own lattice constants. For this record DFT relaxed all but the 40 held atoms of the slab's 112 (Si₃₂H₁₆O₆₄), in a periodic cell of 12.86 by 12.86 Å at 99° (1.63 nm²) that is 25 Å high.", "dft": "Plane-wave PAW DFT in our DFT code, with a cutoff of 540 eV (around which the plane waves fade out), the Γ point alone, Gaussian smearing of 0.01 eV and a dipole correction. Each gas is one molecule in a box, at the same cutoff. Structures were converged on r²SCAN+rVV10's own forces, to 0.03 eV/Å unless a doubt says otherwise, by our optimiser, in which a learned potential only chooses the next point. Each energy is then a single point with a search for lower electronic states, magnetic ones included. The values in HSE06-D3(BJ), rev-vdW-DF2, RPBE and ωB97M-V are such single points on r²SCAN+rVV10's structures, and not those methods' own minima or saddles. RPBE has no dispersion term, so can put a state that dispersion binds, as it does a large adsorbed molecule, far too high. The values on a finer k-mesh are single points on the same structures. VASP 6.6.1 repeated r²SCAN+rVV10's single points, with its own PAW datasets and a cutoff of 600 eV.", "search": "Paths were searched with the potential PET-MAD (PET-MAD-S 1.6, learned from r²SCAN without spin), with D3(BJ) added. From 16 choices of reacting atoms it relaxed 219 poses with the bonds half made, tried to climb from 32 of them to saddles, and drove the bonds from 20 other starts, and found 49 paths, repeats included. The choices were of these sorts: at an OH bonded to one Si, with that group's own hydrogen; at an OH bonded to one Si, with the proton of a neighbour, an OH bonded to one Si; at an OH bonded to one Si, with that group's own hydrogen, from a start that also touches an OH bonded to one Si. A second learned potential made 189 further searches for saddles and relaxed 200 poses of the adsorbed gas. The path that is given began as the second potential's proposal. 10 of the lowest paths were then tried in DFT. The record gives one that runs downhill from the gas if there is one, and otherwise the lowest, preferring those without side reactions. Each saddle has a negative curvature in DFT, and was followed down on both sides. A lower path, or another reaction altogether, may exist. Any barrier between the gas and the path's start wasn't searched for in DFT.", "clusters": "A value “on a cluster” is the slab's in ωB97M-V, plus the named method's less ωB97M-V's on C3H17AlO2Si2, which is cut from each structure around the reacting atoms, with H on its 6 cut bonds. A gas is its own cluster. Those runs are our DFT code's, all-electron and scalar-relativistic, with the functionals in x2c-TZVPPall with added diffuse functions, and with no counterpoise correction. CCSD(T) is on restricted Hartree–Fock orbitals, with a frozen core and frozen natural orbitals, in x2c-TZVPPall, and MP2 adds the step to x2c-QZVPPall with diffuse functions, without extrapolating. Whatever the cluster leaves out, such as most of a molecule's binding by dispersion, stays the hybrid's. As a test of the cut, the change from r²SCAN+rVV10 to ωB97M-V in the barrier differs by 0.03 eV between cluster and slab, or 6% of that value.", "zero_point_terms": "They are harmonic, from the vibrations of 16 atoms at and around the reacting bonds, with all the others held. Each is for r²SCAN+rVV10's own states, and needn't suit a method whose value is between others.", "warnings": "The optimiser's points go through the program's interface for dynamics, which can warn of a trajectory's energy whenever the search jumps to an unrelated structure. A real change of electronic state at a given structure shows against its single point, and is then listed as a doubt."}, "known_errors": ["This sort of step missed our check against measurements. Against 4 measured apparent activation energies, of silanes with silica's OH and of water with Al–CH₃, with zero-point terms added, r²SCAN+rVV10 was off by 0.27 eV on average (31% of their mean size), and too low in 2. On the same structures the error was 0.26 eV (30%) in HSE06-D3(BJ), 0.28 eV (33%) in rev-vdW-DF2, 0.48 eV (56%) in RPBE. Of 5 differences over 0.3 eV between those cases, r²SCAN+rVV10 had the right sign in 3, and was off by 0.45 eV (55%) on average. One reference was measured in supercritical CO₂, and one is our slope through two measured rates. No barrier of a metal precursor, or on a nitride, was checked. As a rough test of energies, one molecule's ligand exchanges in r²SCAN+rVV10 released this share of a whole cycle's measured heat, which includes the film's condensation: 72% for Al₂O₃.", "In 97 random steps of this kind, searched with one potential, a second search with twice the tries found a path more than 0.1 eV lower, or one with no barrier, in 16, where barriers averaged 0.9 eV. Three slower ones hadn't ended, and neither search can find a mechanism that wasn't among its routes.", "On our structures, mostly of non-metals, VASP's single points repeated 133 of r²SCAN+rVV10's barriers to 0.008 eV on average (1% of their mean size), and 159 reaction energies to 0.012 eV (1%). A finer k-mesh moved such values by under 0.01 eV on average (under 1%), and by 0.17 eV at most.", "Energies are electronic ones, extrapolated to no smearing, with no zero-point, thermal or entropy terms and no spin–orbit coupling. They hold for this slab and coverage, and the slab's size wasn't varied for this case."], "reacting_bonds": {"site_and_mechanism": "at an OH bonded to one Si, with that group's own hydrogen", "bonds_to_form": ["H109–C114", "Al113–O105"], "bonds_to_break": ["O105–H109", "Al113–C114"]}, "outcome": "One saddle was found on the path.", "values": [{"quantity": "barrier", "definition": "The energy of the saddle less that of the path's start.", "eV": {"r²SCAN+rVV10": 0.49, "CCSD(T) on a cluster": 0.64, "HSE06-D3(BJ)": 0.51, "rev-vdW-DF2": 0.47, "RPBE": 0.41, "ωB97M-V": 0.62, "r²SCAN+rVV10 on a finer k-mesh": 0.49, "r²SCAN+rVV10 in VASP": 0.49}, "agreement": "The slab's 4 methods with dispersion span 0.15 eV, or 31% of r²SCAN+rVV10's value.", "zero_point_term_to_add_eV": {"r²SCAN+rVV10": -0.11}}, {"quantity": "saddle's energy from the gas", "definition": "The energy of the saddle less that of the reactants apart. It's negative where the saddle lies below the gas's level.", "eV": {"r²SCAN+rVV10": -0.62, "CCSD(T) on a cluster": -0.43, "HSE06-D3(BJ)": -0.6, "rev-vdW-DF2": -0.46, "RPBE": 0.19, "ωB97M-V": -0.44, "r²SCAN+rVV10 on a finer k-mesh": -0.62, "r²SCAN+rVV10 in VASP": -0.64}, "agreement": "The slab's 4 methods with dispersion agree on the sign, and span 0.18 eV, or 29% of r²SCAN+rVV10's value. RPBE, without dispersion, has the opposite sign to r²SCAN+rVV10.", "zero_point_term_to_add_eV": {"r²SCAN+rVV10": -0.02}}, {"quantity": "reverse barrier", "definition": "The energy of the saddle less that of the path's end.", "eV": {"r²SCAN+rVV10": 2.01, "CCSD(T) on a cluster": 2.23, "HSE06-D3(BJ)": 1.98, "rev-vdW-DF2": 1.97, "RPBE": 1.86, "ωB97M-V": 2.16, "r²SCAN+rVV10 on a finer k-mesh": 2.01, "r²SCAN+rVV10 in VASP": 2.0}, "agreement": "The slab's 4 methods with dispersion span 0.19 eV, or 9% of r²SCAN+rVV10's value.", "zero_point_term_to_add_eV": {"r²SCAN+rVV10": -0.1}}, {"quantity": "adsorption energy", "definition": "The energy of the path's start less that of the reactants apart. It's negative where the gas binds, before it reacts. Only places near the reacting sites were searched.", "eV": {"r²SCAN+rVV10": -1.11, "CCSD(T) on a cluster": -1.07, "HSE06-D3(BJ)": -1.11, "rev-vdW-DF2": -0.93, "RPBE": -0.23, "ωB97M-V": -1.06, "r²SCAN+rVV10 on a finer k-mesh": -1.11, "r²SCAN+rVV10 in VASP": -1.12}, "agreement": "The slab's 4 methods with dispersion agree on the sign, and span 0.18 eV, or 16% of r²SCAN+rVV10's value. RPBE, without dispersion, has the same sign as r²SCAN+rVV10.", "zero_point_term_to_add_eV": {"r²SCAN+rVV10": 0.09}}, {"quantity": "reaction energy", "definition": "The energy of the products apart less that of the reactants apart. It's negative where the step releases energy. The surface after was relaxed from this path's end, and may not be in its lowest form.", "eV": {"r²SCAN+rVV10": -2.47, "CCSD(T) on a cluster": -2.5, "HSE06-D3(BJ)": -2.4, "rev-vdW-DF2": -2.29, "RPBE": -1.78, "ωB97M-V": -2.43, "r²SCAN+rVV10 on a finer k-mesh": -2.47, "r²SCAN+rVV10 in VASP": -2.48}, "agreement": "The slab's 4 methods with dispersion agree on the sign, and span 0.18 eV, or 7% of r²SCAN+rVV10's value. RPBE, without dispersion, has the same sign as r²SCAN+rVV10.", "zero_point_term_to_add_eV": {"r²SCAN+rVV10": 0.06}}, {"quantity": "reaction energy to the lowest product found", "definition": "The same equation's energy, to the lowest product of a separate search over sites and conformers, which a learned potential proposed and DFT relaxed. No path to that product was calculated. This case's series take this value. Its route or site, before it relaxed: at an OH bonded to one Si, with the proton of a neighbour, an OH bonded to one Si. In it O98 is bonded to Si74 and Al113; H102 is bonded to O105; O105 is bonded to H102, Si81 and Al113; Al113 is bonded to O98, C118, C122 and O105.", "eV": {"r²SCAN+rVV10": -2.74, "HSE06-D3(BJ)": -2.65, "rev-vdW-DF2": -2.52, "RPBE": -1.93, "ωB97M-V": -2.68, "r²SCAN+rVV10 on a finer k-mesh": -2.74, "r²SCAN+rVV10 in VASP": -2.75}, "agreement": "The slab's 4 methods with dispersion agree on the sign, and span 0.22 eV, or 8% of r²SCAN+rVV10's value. RPBE, without dispersion, has the same sign as r²SCAN+rVV10."}, {"quantity": "reaction energy before anything leaves", "definition": "The energy of the path's end less that of the reactants apart.", "eV": {"r²SCAN+rVV10": -2.63, "CCSD(T) on a cluster": -2.66, "HSE06-D3(BJ)": -2.58, "rev-vdW-DF2": -2.43, "RPBE": -1.67, "ωB97M-V": -2.6, "r²SCAN+rVV10 on a finer k-mesh": -2.63, "r²SCAN+rVV10 in VASP": -2.64}, "agreement": "The slab's 4 methods with dispersion agree on the sign, and span 0.20 eV, or 8% of r²SCAN+rVV10's value. RPBE, without dispersion, has the same sign as r²SCAN+rVV10.", "zero_point_term_to_add_eV": {"r²SCAN+rVV10": 0.08}}, {"quantity": "desorption energy of what leaves", "definition": "The energy of the products apart less that of the path's end. It includes the surface's relaxation afterwards, and no barrier to it was searched for.", "eV": {"r²SCAN+rVV10": 0.16, "CCSD(T) on a cluster": 0.17, "HSE06-D3(BJ)": 0.18, "rev-vdW-DF2": 0.14, "RPBE": -0.1, "ωB97M-V": 0.17, "r²SCAN+rVV10 on a finer k-mesh": 0.16, "r²SCAN+rVV10 in VASP": 0.16}, "agreement": "The slab's 4 methods with dispersion agree on the sign, and span 0.04 eV, or 25% of r²SCAN+rVV10's value. RPBE, without dispersion, has the opposite sign to r²SCAN+rVV10.", "zero_point_term_to_add_eV": {"r²SCAN+rVV10": -0.02}}], "rate_constants": {"about": "log₁₀ of rates in s⁻¹ over one saddle at one site, by harmonic transition-state theory. Each takes its method's energies, and r²SCAN+rVV10's quantum vibrations of the atoms that the zero-point terms cover, with those under 50 cm⁻¹ raised to that. The spread is that of the methods with dispersion. It isn't the whole error, since tunnelling, other paths, anharmonic motion and the other atoms' entropy are left out. None is given where a barrier is too low for the theory, or from a molecule that the method binds by under 3kT. They haven't been checked against measurements, and aren't rates of growth or etching.", "tables": [{"of": "From the gas over the saddle. It's for a free site and an ideal gas at 1 Torr, and holds while adsorbed molecules mostly desorb again. None is given where they would mostly fill the site.", "rates": [{"celsius": 200, "log10_per_second": {"r²SCAN+rVV10": null, "CCSD(T) on a cluster": 4.3, "HSE06-D3(BJ)": null, "rev-vdW-DF2": 4.6, "RPBE": -2.3, "ωB97M-V": 4.4}}, {"celsius": 300, "log10_per_second": {"r²SCAN+rVV10": null, "CCSD(T) on a cluster": 3.5, "HSE06-D3(BJ)": null, "rev-vdW-DF2": 3.8, "RPBE": -1.9, "ωB97M-V": 3.6}}, {"celsius": 400, "log10_per_second": {"r²SCAN+rVV10": 4.3, "CCSD(T) on a cluster": 3.0, "HSE06-D3(BJ)": 4.2, "rev-vdW-DF2": 3.2, "RPBE": -1.7, "ωB97M-V": 3.0}, "spread_in_decades": 1.3}]}, {"of": "From the path's start over the saddle. The molecule can desorb instead, so this doesn't rank gases by how readily they react.", "rates": [{"celsius": 100, "log10_per_second": {"r²SCAN+rVV10": 7.8, "CCSD(T) on a cluster": 5.7, "HSE06-D3(BJ)": 7.5, "rev-vdW-DF2": 8.0, "RPBE": 8.8, "ωB97M-V": 6.0}, "spread_in_decades": 2.3}, {"celsius": 200, "log10_per_second": {"r²SCAN+rVV10": 8.9, "CCSD(T) on a cluster": 7.3, "HSE06-D3(BJ)": 8.7, "rev-vdW-DF2": 9.1, "RPBE": 9.7, "ωB97M-V": 7.5}, "spread_in_decades": 1.8}, {"celsius": 300, "log10_per_second": {"r²SCAN+rVV10": 9.6, "CCSD(T) on a cluster": 8.3, "HSE06-D3(BJ)": 9.4, "rev-vdW-DF2": 9.8, "RPBE": null, "ωB97M-V": 8.5}, "spread_in_decades": 1.5}, {"celsius": 400, "log10_per_second": {"r²SCAN+rVV10": 10.2, "CCSD(T) on a cluster": 9.0, "HSE06-D3(BJ)": 10.0, "rev-vdW-DF2": 10.3, "RPBE": null, "ωB97M-V": 9.2}, "spread_in_decades": 1.3}]}, {"of": "Backwards from the path's end over the saddle. The molecule can desorb instead, so this doesn't rank gases by how readily they react.", "rates": [{"celsius": 100, "log10_per_second": {"r²SCAN+rVV10": -14.6, "CCSD(T) on a cluster": -17.5, "HSE06-D3(BJ)": -14.1, "rev-vdW-DF2": -14.0, "RPBE": null, "ωB97M-V": -16.5}, "spread_in_decades": 3.5}, {"celsius": 200, "log10_per_second": {"r²SCAN+rVV10": -9.2, "CCSD(T) on a cluster": -11.5, "HSE06-D3(BJ)": -8.8, "rev-vdW-DF2": -8.7, "RPBE": null, "ωB97M-V": -10.7}, "spread_in_decades": 2.8}, {"celsius": 300, "log10_per_second": {"r²SCAN+rVV10": null, "CCSD(T) on a cluster": null, "HSE06-D3(BJ)": -5.4, "rev-vdW-DF2": null, "RPBE": null, "ωB97M-V": null}}]}]}, "states": {"about": "All of these are r²SCAN+rVV10's, unless a key names another method. An atom's number is its place in the cell, and a bonded neighbour is any atom within about 1.3 times the sum of the covalent radii, which at a saddle can be a mere contact. Energies count from the surface before the step, with any arriving gas far away. An imaginary wavenumber is from DFT's curvature along a direction that the optimiser's model gave, so its size is a lower limit. Stiff vibrations are the harmonic ones above 1300 cm⁻¹, of the atoms around the reacting bonds alone. A slab's gap and edges are those of the whole thin slab at its k-points, surface states and underside included, so they aren't the material's own. Where a molecule has no bound empty level, its LUMO is a state of its box. The dipole is the whole cell's, and is positive where its positive end is on top.", "in_order": [{"state": "the surface before the step", "is": "a minimum", "lengths_Å": {"O105–H109": 0.96}, "stiff_vibrations_per_cm": [3805], "bonded_neighbours_Å": {"O105": "H109 0.96, Si81 1.63", "H109": "O105 0.96"}, "bader_charges_e": {"O105": -1.45, "H109": 0.62}, "gap_eV": {"r²SCAN+rVV10": 6.72, "HSE06-D3(BJ)": 7.77}, "band_edges_from_the_vacuum_eV": {"r²SCAN+rVV10": {"highest_filled": -8.31, "lowest_empty": -1.59}, "HSE06-D3(BJ)": {"highest_filled": -9.17, "lowest_empty": -1.4}}, "dipole_e_Å": -0.08}, {"state": "the arriving gas", "is": "a molecule of AlC₃H₉", "lengths_Å": {"Al113–C114": 1.95}, "bonded_neighbours_Å": {"Al113": "C114 1.95, C118 1.95, C122 1.95", "C114": "H117 1.09, H116 1.09, H115 1.10, Al113 1.95"}, "bader_charges_e": {"Al113": 2.35, "C114": -0.75}, "homo_lumo_gap_eV": {"r²SCAN+rVV10": 5.74, "HSE06-D3(BJ)": 6.39}}, {"state": "the path's start", "is": "a minimum", "energy_eV": -1.11, "lengths_Å": {"H109–C114": 3.46, "Al113–O105": 1.99, "O105–H109": 0.98, "Al113–C114": 1.96}, "bonded_neighbours_Å": {"O105": "H109 0.98, Si81 1.67, Al113 1.99", "H109": "O105 0.98", "Al113": "C114 1.96, C118 1.98, C122 1.99, O105 1.99", "C114": "H117 1.09, H115 1.10, H116 1.10, Al113 1.96"}, "bader_charges_e": {"O105": -1.52, "H109": 0.65, "Al113": 2.41, "C114": -0.72, "sum over the atoms from the gas": 0.06}, "gap_eV": {"r²SCAN+rVV10": 4.43, "HSE06-D3(BJ)": 5.27}, "dipole_e_Å": -0.33}, {"state": "the saddle", "is": "a saddle", "energy_eV": -0.62, "lengths_Å": {"H109–C114": 1.56, "Al113–O105": 1.89, "O105–H109": 1.13, "Al113–C114": 2.09}, "angles_deg": {"O105–H109–C114": 151, "Al113–C114–H109": 58, "H109–O105–Al113": 69, "C114–Al113–O105": 81}, "imaginary_wavenumber_per_cm": 908, "bonded_neighbours_Å": {"O105": "H109 1.13, Si81 1.63, Al113 1.89", "H109": "O105 1.13, Al113 1.83", "Al113": "H109 1.83, O105 1.89, C122 1.96, C118 1.96, C114 2.09", "C114": "H116 1.09, H115 1.10, H117 1.10, Al113 2.09"}, "bader_charges_e": {"O105": -1.57, "H109": 0.54, "Al113": 2.43, "C114": -0.68}, "gap_eV": {"r²SCAN+rVV10": 5.24, "HSE06-D3(BJ)": 6.02}, "dipole_e_Å": 0.12}, {"state": "the path's end", "is": "a minimum", "energy_eV": -2.63, "lengths_Å": {"H109–C114": 1.09, "Al113–O105": 1.75, "O105–H109": 2.92, "Al113–C114": 5.1}, "bonded_neighbours_Å": {"O105": "Si81 1.58, Al113 1.75", "H109": "C114 1.09", "Al113": "O105 1.75, O98 2.06, C122 1.94, C118 1.97", "C114": "H109 1.09, H116 1.09, H117 1.09, H115 1.09"}, "bader_charges_e": {"O105": -1.69, "H109": 0.01, "Al113": 2.47, "C114": 0.01}, "gap_eV": {"r²SCAN+rVV10": 4.72, "HSE06-D3(BJ)": 5.55}, "dipole_e_Å": -0.15, "other_bonds_since_the_reactants": "O98–Al113 formed"}, {"state": "the surface after the step", "is": "a minimum", "lengths_Å": {"Al113–O105": 1.75}, "bonded_neighbours_Å": {"O105": "Si81 1.58, Al113 1.75", "Al113": "O105 1.75, O98 2.06, C122 1.94, C118 1.97"}, "bader_charges_e": {"O105": -1.69, "Al113": 2.47}, "gap_eV": {"r²SCAN+rVV10": 4.72, "HSE06-D3(BJ)": 5.55}, "band_edges_from_the_vacuum_eV": {"r²SCAN+rVV10": {"highest_filled": -6.43, "lowest_empty": -1.71}, "HSE06-D3(BJ)": {"highest_filled": -7.07, "lowest_empty": -1.51}}, "dipole_e_Å": -0.15, "other_bonds_since_the_reactants": "O98–Al113 formed"}, {"state": "the leaving gas", "is": "a molecule of CH₄", "lengths_Å": {"H109–C114": 1.09}, "bonded_neighbours_Å": {"H109": "C114 1.09", "C114": "H115 1.09, H116 1.09, H117 1.09, H109 1.09"}, "bader_charges_e": {"H109": -0.01, "C114": 0.02}, "homo_lumo_gap_eV": {"r²SCAN+rVV10": 9.74, "HSE06-D3(BJ)": 10.18}}]}, "structures": {"about": "Positions in Å of the reacting groups and the atoms that hold them, with the vacuum along +z. The slab is periodic in its plane, so two bonded atoms may be printed a cell apart. The minima and saddles are r²SCAN+rVV10's.", "the path's start": "Si81 5.08 12.22 12.70; O98 1.27 11.23 13.88; O105 4.91 11.35 14.11; H109 4.95 10.38 13.99; Al113 4.37 11.77 15.98; C114 6.10 11.88 16.88; H115 6.74 12.67 16.47; H116 6.67 10.94 16.81; H117 6.00 12.10 17.95; C118 3.32 13.41 15.62; H119 2.52 13.05 14.95; H120 3.85 14.23 15.14; H121 2.86 13.79 16.54; C122 3.21 10.18 16.30; H123 2.20 10.46 16.61; H124 3.11 9.52 15.43; H125 3.60 9.54 17.10", "the saddle": "Si81 5.08 12.33 12.74; O98 1.37 11.25 13.87; O105 4.90 11.62 14.19; H109 5.62 11.60 15.06; Al113 3.96 11.54 15.84; C114 5.92 11.46 16.58; H115 6.78 12.10 16.35; H116 6.28 10.44 16.72; H117 5.59 11.82 17.56; C118 3.05 13.25 16.14; H119 1.97 13.10 16.01; H120 3.40 14.01 15.42; H121 3.20 13.67 17.13; C122 3.02 9.84 16.14; H123 1.97 9.95 16.41; H124 3.09 9.18 15.27; H125 3.48 9.29 16.96", "the path's end": "Si81 4.98 12.28 12.79; O98 1.60 11.34 13.84; O105 4.62 11.53 14.13; H109 7.47 11.58 14.75; Al113 3.20 11.28 15.13; C114 8.27 11.68 15.49; H115 9.21 11.87 14.98; H116 8.35 10.77 16.07; H117 8.04 12.52 16.15; C118 2.78 12.94 16.12; H119 1.71 13.12 16.32; H120 3.21 13.82 15.63; H121 3.25 12.91 17.11; C122 2.97 9.54 15.94; H123 2.10 9.51 16.60; H124 2.85 8.74 15.20; H125 3.84 9.25 16.55"}, "run_times": ["search for the step's paths with the learned potential PET-MAD and D3(BJ) (125 atoms): 4,479 s on 16 vCPUs (AMD EPYC).", "first guesses at the step's saddles with the learned potential PET-MAD and D3(BJ) (125 atoms): 370 s on 16 vCPUs (AMD EPYC).", "searches for saddles and their ends with a learned potential, and not DFT, 3 runs (125 atoms): 46 to 189 s each on one shared H100.", "relaxations with a learned potential, and not DFT, 2 runs (120 to 125 atoms): 30 to 54 s each on one shared H100.", "checks of the proposed structures with the learned potential PET-MAD and D3(BJ), 2 runs (125 atoms): 38 to 261 s each on 8 vCPUs (AMD EPYC, Intel Xeon).", "r²SCAN+rVV10 relaxation in our DFT code, with the learned potential PET-MAD choosing the steps, 10 runs (112 to 125 atoms): 32 to 99 s each on 16 vCPUs (AMD EPYC).", "r²SCAN+rVV10 single point in our DFT code, with a search for lower electronic states, 15 runs (112 to 125 atoms): 43 to 99 s each on 16 vCPUs (AMD EPYC).", "r²SCAN+rVV10 relaxation of a molecule in our DFT code, with the learned potential PET-MAD choosing the steps, 3 runs (5 to 13 atoms): 17 to 27 s each on 8 vCPUs (AMD EPYC).", "r²SCAN+rVV10 single point of a molecule in our DFT code, with a search for lower electronic states, 5 runs (5 to 13 atoms): 17 to 44 s each on 8 vCPUs (AMD EPYC, Intel Xeon).", "r²SCAN+rVV10 search for saddles and their ends in our DFT code, with the learned potential PET-MAD choosing the steps (125 atoms): 1,451 s on 16 vCPUs (AMD EPYC).", "search for the lowest product with the learned potential PET-MAD and D3(BJ) (125 atoms): 386 s on 16 vCPUs (Intel Xeon).", "rev-vdW-DF2 single point in our DFT code, with a search for lower electronic states, 2 runs (112 to 120 atoms): 30 to 42 s each on 16 vCPUs (AMD EPYC).", "RPBE single point in our DFT code, with a search for lower electronic states, 2 runs (112 to 120 atoms): 18 to 27 s each on 16 vCPUs (AMD EPYC).", "HSE06-D3(BJ) single point in our DFT code, with a search for lower electronic states, 2 runs (112 to 120 atoms): 16 to 18 s each on one H200.", "ωB97M-V single point in our DFT code, with a search for lower electronic states, 2 runs (112 to 120 atoms): 26 to 28 s each on one H200.", "rev-vdW-DF2 single point of a molecule in our DFT code, with a search for lower electronic states, 2 runs (5 to 13 atoms): 12 to 18 s each on 8 vCPUs (AMD EPYC).", "RPBE single point of a molecule in our DFT code, with a search for lower electronic states, 2 runs (5 to 13 atoms): 7 to 9 s each on 8 vCPUs (AMD EPYC).", "HSE06-D3(BJ) single point of a molecule in our DFT code, with a search for lower electronic states, 2 runs (5 to 13 atoms): 14 to 23 s each on 8 vCPUs (AMD EPYC).", "ωB97M-V single point of a molecule in our DFT code, with a search for lower electronic states, 2 runs (5 to 13 atoms): 41 to 65 s each on 8 vCPUs (AMD EPYC).", "rev-vdW-DF2 single points on 4 structures in our DFT code, with a search for lower electronic states (125 atoms): 227 s on 16 vCPUs (Intel Xeon).", "RPBE single points on 4 structures in our DFT code, with a search for lower electronic states (125 atoms): 111 s on 16 vCPUs (AMD EPYC).", "HSE06-D3(BJ) single points on 4 structures in our DFT code, with a search for lower electronic states (125 atoms): 48 s on one H200.", "ωB97M-V single points on 4 structures in our DFT code, with a search for lower electronic states (125 atoms): 108 s on one H200.", "r²SCAN+rVV10 single points on 4 structures in our DFT code, with a search for lower electronic states (125 atoms): 441 s on 16 vCPUs (AMD EPYC).", "r²SCAN+rVV10 force constants by finite differences in our DFT code, 5 runs (112 to 125 atoms): 131 to 918 s each on 16 vCPUs (AMD EPYC).", "r²SCAN+rVV10 force constants by finite differences in our DFT code, 2 runs (5 to 13 atoms): 73 to 294 s each on 8 vCPUs (AMD EPYC).", "single points of a molecule or a capped cluster in HSE06-D3(BJ), ωB97M-V, r²SCAN+rVV10, in a triple-zeta basis, in our DFT code, 7 runs (5 to 25 atoms): 4 to 20 s each on 8 vCPUs (AMD EPYC, Intel Xeon).", "CCSD(T) of a molecule or a capped cluster in a triple-zeta basis, with MP2 in a quadruple-zeta one, in our DFT code, 3 runs (5 to 13 atoms): 5 to 44 s each on 8 vCPUs (AMD EPYC).", "CCSD(T) of a molecule or a capped cluster in a triple-zeta basis, with MP2 in a quadruple-zeta one, in our DFT code, 4 runs (20 to 25 atoms): 70 to 184 s each on 16 vCPUs (AMD EPYC, Intel Xeon)."]}